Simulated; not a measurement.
{"formula": "NbRe", "space_group": "Pm-3m", "property": "plasma frequency and Fermi velocity", "method": {"name": "r²SCAN", "program": "The DFT code and BoltzTraP2 26.3.1", "known_error": "In our tests on 28 metals, its plasma frequencies missed the measured ones by 13% in the median and were mostly too high, most of all in the magnets Fe and FeSn, at 1.7 and 2.6 times the measured."}, "notes": ["BoltzTraP2 interpolated the bands from 231 irreducible k-points. The sums over the Fermi surface are at 300 K, without spin–orbit coupling. The plasma frequency is Drude's, unscreened. All electrons are taken to have one mean free path λ, which isn't calculated. Correlations that make electrons heavier are left out."], "structure": {"cell": {"a": 3.191}, "sites": [["Nb", "1a", 0, 0, 0], ["Re", "1b", 0.5, 0.5, 0.5]], "relaxed_in": "r²SCAN", "starting_structure": "a calculated one from the Open Quantum Materials Database"}, "values": {"plasma_frequency_eV": 5.47, "rms_fermi_velocity_1e5_m_per_s": 9.15, "resistivity_times_mean_free_path_1e-16_ohm_m2": 15.1}, "ground_state": {"method": "r²SCAN", "program": "dft", "energy_above_hull_meV_per_atom": 0, "magnetic_order": "none"}, "notes_on_the_results": {"notes": ["On their own k-mesh, these sums have 0.22 states per eV and atom at the Fermi level."]}, "run_times": {"this_property": ["r²SCAN single point with band energies, 3 runs (2 atoms, 1,372 k-points): from 5 s (bands at 91 k-points) to 6 s (bands at 320 k-points) on 4 vCPUs (Intel Xeon), summing to 17 s.", "BoltzTraP2, band interpolation and Boltzmann transport, 2 runs (2 atoms, 5 bands): 7 s (231 irreducible k-points) and 12 s (91 irreducible k-points) on 4 vCPUs (AMD EPYC).", "Together these used 2.4 vCPU-minutes."]}}